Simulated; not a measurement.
{"film": "amorphous In–Ga–Zn oxide (In:Ga:Zn = 5:1:3)", "defect": "an oxygen vacancy", "method": "Plane-wave PAW DFT in VASP 6.6.1, with the potentials In_d, Ga_d_GW, Zn, O and H, at 450 eV, in a periodic amorphous cell of about 72 metal atoms, made self-consistent at the one k-point (¼, ¼, ¼). Each run begins with a rough one in PBEsol, which in a charged cell gives a BRMIX warning, as it starts from neutral atoms. Every run is a single point at a structure that r²SCAN relaxed in our DFT code, in a cell that a learned potential had quenched. A defect's structure is a minimum from a search about one site. It needn't be the lowest there, nor its charge the stable one. The cell has one defect for about 100 O, and a uniform background cancels any charge. Its O are matched to the perfect film's by the least movement, which also names any vacant site, and a distance from the defect is from the nearest of that site and its H. The O K edge is the absorption of X-rays by one O's 1s electron, in the dipole approximation, as the mean of three polarisations. The cell is made self-consistent, without spin, with a whole 1s electron or half of one taken from that O and from the cell, in the meta-GGA r²SCAN or LAK. With that density held, the empty levels are found at four special k-points. A line's energy is its level, plus the cost in total energy of the whole hole in the same functional, plus one constant for each method, which puts crystalline ZnO's highest peak at 537.6 eV, the median of seven published spectra, which span 1.1 eV. Lines are Gaussians, 1 eV wide at half height, and there are no vibrations or excitations of a second electron. Everything is for 528 to 548 eV. The edge is where the cross-section first reaches 0.25 Mb, the mean energy is weighted by it, and a peak is a maximum that stands out by 3% of the highest. An initial-state shift is the depth of r²SCAN's 1s level with no hole, less the mean in the perfect cell. For that, the levels of the half of the atoms that lie furthest from the defect are aligned with the perfect cell's. The O is the hydroxyl's, or at a vacancy the one within 4 Å whose level the vacancy changes most, up or down. It's compared with the O at the same site of the perfect film. A film's spectrum would be the mean over all its O. The initial-state shifts aren't corrected for the charged defect's periodic images or background. In, Ga and Zn count as bonded to O within 2.65, 2.35 and 2.5 Å, and to H within 2.45, 2.2 and 2.25, and H to O within 1.3.", "film's_making": "The film is modelled by 6 cubic, periodic and stoichiometric cells of 168 atoms, with no surface and no hydrogen of their own. A learned potential cooled each from a melt, at 10 K/ps from 1,900 to 700 K, at no pressure. 2 more of this film's cells were dropped for beginning to crystallise. r²SCAN relaxed the cells to zero pressure, though a cube keeps a shear stress of about 1 GPa, and aged them: it put a vacancy (neutral, and +2) or a proton at each O, or a hydride beside each metal atom, relaxed, undid that and relaxed again, and kept any form that was over 0.04 eV lower with no O–O or metal–metal bond. A wider search can still find lower ones. A sputtered or ALD film isn't made so, and its structure may differ.", "known_errors": "At three sites in r²SCAN with a whole hole, a 3×3×3 mesh in place of the four k-points changed the cross-section by 1% on average, and moved the edge and peaks by at most 0.1 eV, though a faint peak can come or go. No larger cell was tried, and no second code has repeated a spectrum.", "lab_check": "Six measured peaks of crystalline β-Ga₂O₃, In₂O₃ and Mg(OH)₂ were compared with our nearest ones. On the scale that we had fixed beforehand, from the highest peaks of ZnO and MgO, r²SCAN's with a whole hole were 1.0 eV off on average, or 30% of the peaks' spacing, which misses our bar of 15%. That matched different peaks of MgO, so after seeing the spectra we set the scale here on ZnO alone. On it the miss is 0.5 eV (15%) with a whole hole in either functional, which is no fresh test. Half a hole does as well on the oxides, but gives no separate first peak in the hydroxide. The heights weren't checked, and we found no measured spectrum of a film like these or of a defect.", "series": "O K edges: oxygen vacancies in amorphous In–Ga–Zn oxide (In:Ga:Zn = 5:1:3)", "cell": {"name": "cell 1, site 118", "atoms_with_no_defect": "In40 Ga8 Zn24 O96", "side_Å": 12.89, "film's_density_g/cm³": 6.31}, "charge": "+2", "metals_about_the_vacant_site_in_the_perfect_film": "In3Zn", "atoms_within_4_Å_of_the_defect_or_described_below,_by_their_numbers_in_this_cell,_xyz_in_Å": "the vacant site: 0.00 0.00 0.00; In 21: 0.99 -1.17 1.71; In 17: -0.67 1.78 1.35; O 109: -0.88 -1.90 1.17; O 98: 2.48 -0.23 0.47; Zn 59: -2.35 -0.72 -0.74; In 35: 2.05 -0.28 -1.57; O 102: 0.28 0.20 -2.65; O 144: 1.05 0.92 2.37; O 160: -1.70 0.44 2.40; O 74: 0.64 2.93 0.08; O 138: 1.37 -2.25 -1.47; O 136: -2.50 0.76 -1.84; O 124: -2.35 2.70 0.20; O 100: -2.32 -2.55 -1.13; In 23: -2.75 -1.30 2.09; In 14: -0.42 -3.29 -1.82; Ga 40: 0.59 1.96 -3.22; O 80: 2.23 1.98 -2.39; Zn 49: -1.02 3.57 -0.94; O 83: -3.86 -0.21 0.49; In 30: 3.08 1.56 1.91", "O": "atom 144", "is": "the most changed O within 4 Å", "neighbours_(and_how_many_O_each_metal_has)": "Zn at 2.00 Å (4 O), In at 2.17 Å (6 O), In at 2.17 Å (5 O), In at 2.20 Å (5 O)", "from_the_defect_Å": 2.75, "in_the_perfect_film": "Zn at 1.96 Å (4 O), In at 2.18 Å (6 O), In at 2.19 Å (6 O), In at 2.20 Å (6 O)", "moved_from_there_Å": 0.12, "initial-state_shift_in_r²SCAN_eV": 0.18, "of_which_the_change_from_the_perfect_film_eV": 0.69, "absorption_in_the_perfect_film": {"cross-section_in_Mb_at_every_0.5_eV_from_528_eV": {"r²SCAN, whole hole": "0.00 0.00 0.00 0.00 0.01 0.03 0.08 0.20 0.38 0.56 0.68 0.74 0.76 0.71 0.74 0.81 0.79 0.76 0.79 0.79 0.77 0.74 0.64 0.60 0.60 0.60 0.65 0.69 0.62 0.47 0.35 0.31 0.32 0.33 0.30 0.27 0.26 0.28 0.31 0.33 0.36", "r²SCAN, half a hole": "0.00 0.00 0.00 0.01 0.03 0.07 0.15 0.26 0.41 0.58 0.69 0.73 0.71 0.71 0.80 0.84 0.82 0.84 0.90 0.94 0.96 0.87 0.79 0.76 0.73 0.77 0.87 0.90 0.76 0.56 0.43 0.41 0.43 0.41 0.36 0.32 0.33 0.34 0.37 0.41 0.40", "LAK, whole hole": "0.00 0.00 0.00 0.00 0.01 0.03 0.09 0.21 0.38 0.55 0.67 0.72 0.74 0.73 0.76 0.82 0.76 0.71 0.74 0.74 0.73 0.70 0.60 0.56 0.57 0.57 0.62 0.67 0.62 0.47 0.35 0.31 0.32 0.32 0.30 0.27 0.26 0.28 0.31 0.33 0.36"}, "peaks_in_eV_(and_Mb)": {"r²SCAN, whole hole": "533.8 (0.76), 535.6 (0.81), 537.2 (0.80), 541.4 (0.69)", "r²SCAN, half a hole": "533.5 (0.74), 535.4 (0.85), 537.8 (0.96), 541.3 (0.91)", "LAK, whole hole": "535.5 (0.82), 537.2 (0.75), 541.6 (0.67)"}, "edge_eV": {"r²SCAN, whole hole": 531.65, "r²SCAN, half a hole": 531.44, "LAK, whole hole": 531.63}, "mean_energy_eV": {"r²SCAN, whole hole": 538.53, "r²SCAN, half a hole": 538.76, "LAK, whole hole": 538.52}}, "absorption_with_the_defect": {"cross-section_in_Mb_at_every_0.5_eV_from_528_eV": {"r²SCAN, whole hole": "0.00 0.00 0.00 0.00 0.03 0.08 0.19 0.41 0.62 0.68 0.68 0.60 0.60 0.63 0.64 0.61 0.66 0.75 0.84 0.84 0.78 0.71 0.60 0.52 0.53 0.57 0.58 0.57 0.56 0.53 0.43 0.35 0.34 0.34 0.34 0.35 0.32 0.30 0.33 0.38 0.39", "r²SCAN, half a hole": "0.00 0.00 0.00 0.02 0.07 0.16 0.31 0.50 0.63 0.73 0.73 0.69 0.66 0.64 0.64 0.66 0.70 0.84 0.97 0.98 0.94 0.83 0.71 0.68 0.70 0.70 0.71 0.74 0.73 0.61 0.48 0.43 0.42 0.43 0.43 0.39 0.35 0.37 0.43 0.44 0.43", "LAK, whole hole": "0.00 0.00 0.00 0.01 0.04 0.11 0.22 0.43 0.58 0.64 0.65 0.59 0.58 0.62 0.63 0.61 0.67 0.74 0.81 0.79 0.74 0.66 0.56 0.50 0.51 0.54 0.55 0.54 0.53 0.51 0.42 0.35 0.34 0.34 0.34 0.34 0.32 0.30 0.33 0.38 0.38"}, "peaks_in_eV_(and_Mb)": {"r²SCAN, whole hole": "532.7 (0.69), 534.8 (0.64), 537.2 (0.85), 541.0 (0.58)", "r²SCAN, half a hole": "532.7 (0.75), 537.2 (0.99), 541.7 (0.75)", "LAK, whole hole": "532.8 (0.66), 534.8 (0.64), 537.1 (0.81), 541.0 (0.55)"}, "edge_eV": {"r²SCAN, whole hole": 531.16, "r²SCAN, half a hole": 530.84, "LAK, whole hole": 531.08}, "mean_energy_eV": {"r²SCAN, whole hole": 538.52, "r²SCAN, half a hole": 538.62, "LAK, whole hole": 538.5}}, "change_from_the_perfect_film_eV": {"edge": {"r²SCAN, whole hole": -0.49, "r²SCAN, half a hole": -0.61, "LAK, whole hole": -0.54}, "mean energy": {"r²SCAN, whole hole": -0.01, "r²SCAN, half a hole": -0.14, "LAK, whole hole": -0.02}}, "run_times": ["r²SCAN ground state, with core levels and field gradients, in VASP, 2 runs (167 to 168 atoms): 553 to 720 s each on 16 vCPUs (AMD EPYC, Intel Xeon).", "r²SCAN single point with a core hole, and its absorption at that density, in VASP, 2 runs (167 to 168 atoms): 1,962 to 2,306 s each on 16 vCPUs (AMD EPYC, Intel Xeon).", "r²SCAN single point with half a core hole, and its absorption at that density, in VASP, 2 runs (167 to 168 atoms): 2,318 to 3,390 s each on 16 vCPUs (AMD EPYC, Intel Xeon).", "LAK single point with a core hole, and its absorption at that density, in VASP, 2 runs (167 to 168 atoms): 1,462 to 2,067 s each on 16 vCPUs (AMD EPYC).", "LAK ground state, with core levels and field gradients, in VASP, 2 runs (167 to 168 atoms): 557 to 814 s each on 16 vCPUs (Intel Xeon)."]}